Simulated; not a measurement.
{"formula": "Ti3Zn4Ga2", "space_group": "C2/m", "property": "Bader charges", "method": {"name": "r²SCAN, with Bader's analysis of the density", "program": "our DFT code", "known_error": "In our tests on over 100 crystals, our DFT code's and VASP's mean charges of an element differed by 0.01 e in the median, and by about 0.3 e at most, in perchlorates, where our DFT code's match a calculation with all the electrons."}, "notes": ["A Bader charge is not an oxidation state: in a salt it's usually smaller, and in an alloy it also counts how the atoms share the space.", "Our own script averages the atoms' charges, and gives any maximum of the density on a bond between two like atoms of a non-metal or metalloid to those atoms.", "Electrons between the atoms, as in an electride, count as an atom's unless the density has a maximum there."], "values": {"mean_charges_e": {"Ti": 1.17, "Zn": -0.51, "Ga": -0.72}, "mean_basin_volumes_Å3": {"Ti": 11.7, "Zn": 15.9, "Ga": 18.1}}, "structure": {"cell": {"a": 9.363, "b": 4.202, "c": 7.85, "beta": 119.09}, "sites": [["Ti", "2a", 0, 0, 0], ["Ti", "4i", 0.3321, 0, 0.3341], ["Zn", "4i", 0.0521, 0, 0.3874], ["Zn", "4i", 0.2764, 0, 0.9459], ["Ga", "4i", 0.39, 0, 0.7241]], "relaxed_in": "r²SCAN", "starting_structure": "a calculated one from the Alexandria database"}, "ground_state": {"method": "r²SCAN", "program": "our DFT code", "energy_above_hull_meV_per_atom": 34, "magnetic_order": "none"}, "run_times": {"this_property": ["Our DFT code, r²SCAN single point with Bader charges (9 atoms, 720 k-points): 29 s on 16 vCPUs (Intel Xeon)."]}}